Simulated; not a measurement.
{"formula": "AgAsO3", "space_group": "R-3", "property": "large polarons", "method": {"name": "r²SCAN, by Fröhlich's model and Feynman's solution of it, from the band masses, the Born charges and the vibrations at Γ", "program": "dft", "known_error": "In our tests on six simple semiconductors and halides, the electrons' coupling lay within 20% of the value that follows from measurements in five (listed by Devreese, arXiv:cond-mat/0004497) and was half of it in CuCl (whose measured phonon we took from memory), and holes, edges of d or f bands and compounds of Pb, Bi or Po weren't tested."}, "notes": ["Spin–orbit coupling is left out. Where an edge is made of the levels of As, other than s levels, it can change that carrier's mass severalfold, and the other values change with the mass.", "Masses are in electron masses, at the polar phonons' energy from each band edge, and α is the Fröhlich coupling. The model leaves out short-range forces, which can trap a carrier whatever its α.", "Here k is in the reciprocal vectors of the cell that is given.", "The remaining notes are on the crystal's structure and ground state.", "r²SCAN puts Cu's and Ag's filled d levels too high, so such a compound's gap is typically 0.8 to 1.5 eV too narrow, and can close."], "caution": "Some of these results are doubtful; see the notes after them.", "values": {"electron_frohlich_coupling": 1.32, "electron_polaron_binding_meV": 68, "electron_polaron_mass_m_e": 0.36, "hole_frohlich_coupling": 4.36, "hole_polaron_binding_meV": 235, "hole_polaron_mass_m_e": null, "mean_longitudinal_polar_phonon_meV": 50}, "structure": {"cell": {"a": 4.899, "c": 17.199}, "sites": [["Ag", "6c", 0, 0, 0.1451], ["As", "6c", 0, 0, 0.3355], ["O", "18f", 0.0034, 0.3855, 0.9397]], "relaxed_in": "r²SCAN", "starting_structure": "a calculated one from the Materials Project"}, "ground_state": {"method": "r²SCAN", "program": "dft", "energy_above_hull_meV_per_atom": 0, "magnetic_order": "none"}, "notes_on_the_results": {"notes": ["ε∞ is 4.42 and ε₀ is 11.8, and 1/ε∞ − 1/ε₀, as a mean over directions, is 0.141. The longitudinal polar modes that screen most lie between 11 and 89 meV. One mean stands for them only roughly.", "Electrons, at Γ: the conductivity mass is 0.28, and α uses ⟨√m⟩² = 0.28. Summed over the polar modes, α is 1.32, and with a mean phonon of 50 meV the length √(ħ/2mω) is 16.4 Å. The polaron is bound by 67.5 meV, and its mass is 0.36.", "Holes, at a point near k = (0.1, −0.05, 0.21): the conductivity mass is 2.1, and α uses ⟨√m⟩² = 3.1. Summed over the polar modes, α is 4.36, and with a mean phonon of 51 meV the length √(ħ/2mω) is 4.9 Å. The polaron is bound by 235 meV, and its mass is 18. With the band's anisotropy, the coupling is taken to add to the polaron's mass as α = 6.31 would in a round band. By direction and band, the masses run from about 0.90 to 25 or more, so one mass stands for them only roughly. The polaron's mass counts as no value, since at so strong a coupling it rises steeply with any error in α, and the carrier may trap itself.", "With so narrow a calculated gap, ε∞ and a light band's mass can be far off, and the polarons' values with them.", "The remaining notes are on the crystal's structure and ground state.", "Learned potentials relaxed some other structures of this formula and put them higher, and DFT didn't calculate them, so one may still be lower."]}, "run_times": {"this_property": ["r²SCAN DFPT Γ-point phonons, permittivity and Born charges with their ground state (10 atoms, 196 k-points, further k-points of its own for the field's response): 34 s on 16 vCPUs (AMD EPYC).", "r²SCAN single point with band energies, 2 runs (10 atoms, 81 k-points): 8 s (bands at 1 k-point) and 19 s (bands at 77 k-points) on 4 vCPUs (Intel Xeon).", "r²SCAN single point with band energies (10 atoms, 81 k-points, bands at 393 k-points): 6 s on 16 vCPUs (AMD EPYC).", "Together these used 12 vCPU-minutes."]}}